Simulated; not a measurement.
{"formula": "KNaAgBr3", "space_group": "P2_1/m", "property": "spin–orbit splittings at the band edges", "method": {"name": "r²SCAN with spin–orbit coupling", "program": "dft", "known_error": "In our tests on 11 semiconductors with no atom heavier than tellurium, r²SCAN's split-off energies were typically 5% under the measured ones (in Carrier and Wei, arXiv:cond-mat/0403409), while its gaps are usually too narrow, and its spin splittings have had only one test against measurement (Sakano et al., arXiv:1205.3005)."}, "notes": ["The bands, and so the gap, were made self-consistent with spin–orbit coupling, with no atom moved.", "The crystal has an inversion, which with time reversal keeps every level twofold, so no band's spins are split.", "The remaining notes are on the crystal's structure and ground state.", "r²SCAN+rVV10 puts Cu's and Ag's filled d levels too high, so such a compound's gap is typically 1 to 2 eV too narrow, and can close."], "values": {"r²SCAN_gap_without_the_coupling_eV": 2.8, "r²SCAN_gap_with_the_coupling_eV": 2.73, "valence_top_at": "Γ", "conduction_bottom_at": "Γ", "valence_spin_splitting_meV": 0, "valence_spin_splitting_coefficient_α_eV_Å": 0, "conduction_spin_splitting_meV": 0, "conduction_spin_splitting_coefficient_α_eV_Å": 0}, "structure": {"cell": {"a": 8.704, "b": 4.289, "c": 9.716, "beta": 105.69}, "sites": [["K", "2e", 0.2053, 0.25, 0.228], ["Na", "2e", 0.661, 0.25, 0.1368], ["Ag", "2e", 0.0896, 0.25, 0.5877], ["Br", "2e", 0.0967, 0.25, 0.863], ["Br", "2e", 0.548, 0.25, 0.83], ["Br", "2e", 0.7539, 0.25, 0.4816]], "relaxed_in": "r²SCAN+rVV10", "starting_structure": "a calculated one from the Alexandria database"}, "ground_state": {"method": "r²SCAN+rVV10", "program": "dft", "energy_above_hull_meV_per_atom": 33, "magnetic_order": "none"}, "notes_on_the_results": {"notes": ["Without the coupling, neither edge is a threefold level that lies clear of the other bands, so no split-off energy is given."]}, "run_times": {"this_property": ["r²SCAN single point, 2 runs (12 atoms): 5 s (30 k-points) and 13 s (120 k-points) on 4 vCPUs (AMD EPYC).", "r²SCAN single point with band energies (12 atoms, 30 k-points, bands at 72 k-points): 11 s on 16 vCPUs (Intel Xeon).", "r²SCAN single point with band energies (12 atoms, 30 k-points, bands at 11 k-points): 15 s on 4 vCPUs (Intel Xeon).", "r²SCAN+SOC single point with band energies (12 atoms, 30 k-points, with a search for the band edges over many further k-points): 16 s on 16 vCPUs (Intel Xeon).", "Together these used 9.4 vCPU-minutes."]}}